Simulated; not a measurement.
{"formula": "Tl2VBr6", "space_group": "C2/m", "property": "magnetic ground state among collinear orders", "method": {"name": "r²SCAN+U+rVV10 (U = 1 eV on V)", "program": "dft", "known_error": "On oxides and halides with a U in our tests, it told rightly whether a magnet has a net moment or is an antiferromagnet in 158 of 184, missed measured ordered moments by 0.3 μB on average, and gave an order to 10 of 11 that really have none. Its competing phases and elements may have used any of our builds. Put on one zero, their energies agreed within 0.13 meV per atom in nine of ten, but about one magnetic run in fifty ended in another state."}, "notes": ["The moments are spins alone, and a site's is that within a sphere whose radius is about 0.4 of its atom's shortest bond.", "A label such as V1 counts that element's sites, in the structure's order.", "The values with spin–orbit coupling rest on a further run, with no atom moved and the spins started along c. All the others leave it out.", "The crystal's structure is within 0.1 Å of space group I4/m.", "In our tests on five chlorides and bromides, the gap in r²SCAN with a U was up to 1.5 eV too narrow.", "A U can give moments to a compound with one d electron that really has none, as it does the metal SrVO₃, and VO₂, whose ions really pair.", "With a U, an order of the d orbitals can distort a crystal far more than it really does."], "caution": "Some of these results are doubtful; see the notes after them.", "structure": {"cell": {"a": 9.917, "b": 10.752, "c": 9.853, "beta": 90.04}, "sites": [["Tl", "8j", 0.2488, 0.2505, 0.2506], ["V", "2a", 0, 0, 0], ["V", "2d", 0, 0.5, 0.5], ["Br", "4g", 0, 0.234, 0], ["Br", "4h", 0, 0.2661, 0.5], ["Br", "4i", 0.0418, 0, 0.7539], ["Br", "4i", 0.2447, 0, 0.044], ["Br", "4i", 0.2547, 0, 0.4591], ["Br", "4i", 0.4577, 0, 0.7461]], "relaxed_in": "r²SCAN+U+rVV10 (U = 1 eV on V)", "starting_structure": "a calculated one from the Alexandria database"}, "values": {"magnetic_order": "ferromagnetic", "kind_of_order_is_decided_in_this_method": false, "net_moment_μB_per_formula_unit": 1.0, "magnetisation_T": 0.044, "site_moments_μB": {"V1": 1.1, "V2": 1.11, "Br3": -0.04, "Br6": -0.04, "Br5": -0.03, "Br4": -0.04}, "with_spin_orbit": {"sizes_of_spin_moments_μB": {"V": 1.11}, "net_spin_moment_μB_per_formula_unit": 1.0}, "without_it_on_the_same_k_points": {"sizes_of_spin_moments_μB": {"V": 1.1}, "net_spin_moment_μB_per_formula_unit": 1.0}, "list_of_orders": [{"order": "parallel spins", "energy_meV_per_magnetic_atom": 0}, {"order": "spins opposed in half of the V–V pairs at 7.08 Å, half at 7.14 Å and all at 7.48 Å", "energy_meV_per_magnetic_atom": 1.1}, {"order": "spins opposed in half of the V–V pairs at 7.08 Å, half at 7.14 Å and none at 7.48 Å", "energy_meV_per_magnetic_atom": 1.2}, {"order": "spins opposed in all of the V–V pairs at 7.08 Å and none at 7.14 Å", "energy_meV_per_magnetic_atom": 1.8}]}, "ground_state": {"method": "r²SCAN+U+rVV10", "program": "dft", "energy_above_hull_meV_per_atom": 17}, "notes_on_the_results": {"notes": ["By their coarse meshes of k-points, the list's energies can be several meV off.", "The crystal's relaxation began in space group P2_1/c with 18 atoms in the primitive cell, and didn't keep that symmetry.", "The magnetic order is undecided, since the lowest states are too close to rank with confidence. One of them has opposed spins and no net moment, and the values are for another.", "This is the lowest state found from 14 collinear starts. The list's distances and energies, per V, are from rougher runs with fewer k-points, on the structure to which parallel spins first relaxed. With the two compared states relaxed and with the full k-points, the best other state lies 0.7 meV per V higher. The gap depends on the order: in r²SCAN+U+rVV10 and on the same k-points, another state, with opposed spins and no net moment, has a gap that is 0.20 eV wider. The list leaves out further states, from +2.1 up.", "Parallel spins gain 16.6 meV per V by a distortion that changes the crystal's symmetry, to which an opposed order led, and the comparison allows for that.", "The electrons with a U may settle in several states, and this is the lowest that a search found in this cell. The orbitals with a U have less symmetry than the starting structure, and the atoms were free to follow."]}}